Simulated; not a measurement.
{"material": "amorphous Ta₀.₇Y₀.₃O₂.₂ on 4H-SiC", "family": "amorphous insulators on GaN and silicon carbide", "design": {"channel": "4H-SiC", "host": "Ta", "guest": "Y", "share": 0.3, "nitrogen": 0}, "what": "band alignment of amorphous Ta₀.₇Y₀.₃O₂.₂ on 4H-SiC(0001)", "method": "The line-up is the mean of 10 stacks in r²SCAN, and the insulator's edges are the median of 6 vibrating cells in dielectric-dependent PBE0. All were quenched with the learned potential PET-MAD. The channel's edges are HSE06's, with spin–orbit coupling. The code is our DFT code, but for the channel's lattice and spin–orbit shift and the permittivity, which are VASP's. The interfaces are abrupt, with no interlayer. A stack has a gap if r²SCAN gives it over 0.3 eV at its one k-point. The others are averaged in, and the barriers are unsound if they are the majority. The optical permittivity is from r²SCAN in VASP.", "check_against_measurements": {"summary": "Barriers for holes were compared with 18 photoemission values from three groups, mostly of simple oxides on GaN. A change of insulator within one group's values was 0.63 eV off, against 1.03 eV for predicting no change, but among the metal oxides alone it was hardly better than predicting no change. Barriers for electrons failed the same check (1.6 eV off, no better than no change), and oxynitrides, the interface's own dipole and the other properties are unchecked.", "properties": {"barrier for holes": {"bar": "missed, with an error in a change of 0.63 eV, where 0.5 was allowed and predicting no change gives 1.03", "least_change_taken_as_resolved": "0.65 eV"}}, "failed": {"barrier for electrons": "an error in a change of 1.63 eV, against a bar of 0.50 and 1.60 for predicting no change"}}, "known_limit": "Against 12 measured cases on GaN and SiC, ten of this method's conduction edges were within about 0.8 eV, as often high as low. MgO's was about 3 eV too low, and that of an oxide of Al and Ti 1.5 eV too high. So a change in the barrier for electrons between insulators was no better than predicting none.", "caveats": ["By our own rule, a cell is partly crystallised if its cations' strongest Bragg peak is over half a perfect crystal's. Glassy ones have 0.15 to 0.4 of it, and some lie between.", "The hybrid's gaps of these glasses can miss those of real films by about 2 eV either way. Silica's is 9.9 eV against a measured 8.9 (Afanas'ev and Stesmans, 2000), and MgO's barriers on GaN are 2.3 eV for holes and 0.1 for electrons, against a measured 1.2 and 2.8 (Supardan and colleagues, 2019)."], "percent_of_stacks_with_a_gap": 100.0, "channel_gap_ev": 3.137, "values": {"electron_barrier_ev": 0.321, "hole_barrier_ev": 2.399, "insulator_gap_ev": 5.856, "density_g_cm3": 6.645, "optical_permittivity": 3.81}, "standard_errors_of_sampling": {"electron_barrier_ev": 0.139, "hole_barrier_ev": 0.134, "insulator_gap_ev": 0.102, "density_g_cm3": 0.096, "optical_permittivity": 0.057}, "partly_crystallised_but_counted_with_the_rest": {"stacks": "0 of 10", "cells_of_the_glass": "0 of 6"}, "definitions": "The barrier for holes is the channel's valence edge less the insulator's, and that for electrons is the insulator's conduction edge less the channel's. By our own rule, the glass's valence edge passes over one filled level for every 20 anions, which in oxides usually puts it 0.2 to 0.7 eV under the highest, and with nitrogen can put it further. Its conduction edge passes over up to as many empty levels that are spread over fewer than ten atoms.", "run_times": ["r²SCAN and HSE06 on the channel's crystal in our DFT code (8 atoms): 8 s on 16 vCPUs (Intel Xeon).", "melt, quench and vibrations of the glass with PET-MAD, 6 runs (96 atoms): 1,650 to 1,811 s each on 4 vCPUs (AMD EPYC).", "r²SCAN relaxation of the glass in our DFT code, 6 runs (96 atoms): 253 to 549 s each on 16 vCPUs (AMD EPYC, Intel Xeon).", "levels of the glass in our DFT code, once with HSE06 and twice with dielectric-dependent PBE0, 6 runs (96 atoms): 205 to 773 s each on 16 vCPUs (AMD EPYC, Intel Xeon).", "melt and quench of the insulator on the channel with PET-MAD, 10 runs (276 atoms): 785 to 1,964 s each on 16 vCPUs (AMD EPYC, Intel Xeon).", "r²SCAN relaxation of the stack in our DFT code, 10 runs (372 atoms): 167 to 410 s each on 16 vCPUs (AMD EPYC, Intel Xeon)."]}